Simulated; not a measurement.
{"what": "Decomposition of CH3CH2CH2N(CH3)CH3 in the gas", "formula": "C5H13N", "about": "The first step by which one uncharged molecule falls into two, in the gas, which competes with atomic layer deposition. Routes of several steps, chains of radicals, reactions between molecules and those on surfaces weren't searched, and any of them can be far faster. The molecule is a precursor, a co-reactant or a possible by-product of a cycle that deposits a conductor, and may never have been made. Formulas show which atoms are joined, and no multiple bonds.", "method": {"program": "Our DFT code, in Gaussian basis sets, with all electrons and scalar relativity (X2C), but for the values that are marked as in plane waves.", "search": "The learned potential OrbMol-v2 searched each species' shapes, conformers and spins. It also ranked the breaking of every bond outside a ring, and the usual eliminations, in which an atom or group moves through a ring of up to six to another that then leaves. It sought the saddles of up to six with low products. DFT followed the loss of each ligand from a metal, and what the potential found likeliest of the rest. Retro-ene steps, those that break two bonds of a ring, and most within one alkyl group weren't searched.", "structures": "The lowest few forms of each low spin, and the saddles, were relaxed in PBE0-D3(BJ), which also gave the harmonic vibrations. That used x2c-TZVPPall on C and H, and the energies' basis on other atoms.", "energies": "Single points on those structures, each with a search for lower electronic states, in x2c-TZVPPall (quadruple zeta from K on) with added diffuse functions, and with no counterpoise correction. Open shells are unrestricted, and so is a singlet where that lowers it. Each species has the spin that is lowest in ωB97M-V, which is the main method, and a saddle has the molecule's. ωB97M(2) is a double hybrid, which can fail badly for a partly filled d shell.", "CCSD(T)": "On restricted Hartree–Fock orbitals, in x2c-TZVPPall, plus MP2's change on going to x2c-QZVPPall with added diffuse functions. Hf to Hg instead have cc-pwCVTZ-PP and cc-pwCVQZ-PP, with core potentials. The valence is correlated, with any shells just under it. It isn't extrapolated to a complete basis.", "ωB97M-V in PySCF": "A repeat in a second code, PySCF, on the same structures, in def2-TZVPPD, which has core potentials beyond Kr and otherwise no relativity.", "plane_waves": "Four functionals that are used on metals' surfaces are shown for comparison, and enter no rate. They are PAW single points on the same structures and spins, with 10 Å or more between periodic images, and cutoffs centred on 510 or 570 eV. RPBE has no dispersion, and optB88-vdW is close kin to rev-vdW-DF2, so their agreement shows little.", "thermal_terms": "An ideal gas of rigid rotors with unscaled harmonic vibrations, in one conformer. The entropy of modes under about 100 cm⁻¹ is damped by Grimme's formula. All the methods share these terms, and the spin–orbit shift.", "charges_and_bond_orders": "Intrinsic charges come from our DFT code's own form of intrinsic atomic orbitals, and bond orders are Wiberg–Mayer indices in similar orbitals.", "rates": "A channel with a saddle has transition-state theory's rate, with no tunnelling. One without is a rough ceiling, as no path was calculated: the equilibrium constant, times the rate at which its products would rejoin at every collision of hard spheres 5 Å across. That ceiling and kT/h cap every channel. A barrier to rejoining, a change of spin or the need to line up can make the real rate lower by powers of ten. Each is then slowed to 100 Pa of N2 by Lindemann and Hinshelwood's formula, with strong collisions and harmonic states. They're forward rates alone, and an error of 10 kJ/mol changes one 8-fold at 300 °C. The shared entropies' error can be tenfold too, and isn't in the spread."}, "check_against_measurements": "On 36 measured main-group bond enthalpies (nearly all to H, halogens or alkyls, and none of them to Ga or In), ωB97M-V is off by a mean of 10 kJ/mol (3.1%), and passes the marks that were set beforehand. A check on 9 measured activation energies (of β-hydride elimination from alkyls of B, Al and Ga, and of the decay of SiH4, Si2H6 and GeH4) missed its marks, as only 5 gave a saddle in PBE0. With ωB97M-V added for such saddles, 9 of the same cases give one, and ωB97M-V is off by a mean of 10 kJ/mol (6.3%), and most on Si2H6, whose saddle lies under its products. Its changes between like molecules are 83% off, and too few are clear for a verdict. Those had too few cases like this molecule's fastest channel to check it. Against 5 measured rates of silanes' and aluminium alkyls' eliminations at high pressure, the rates were off by a mean factor of 18.1 in ωB97M-V, 19.8 in PBE0-D3(BJ) and 86.0 in r²SCAN-D4. As free-energy barriers, in ωB97M-V, 8 differences between them of over 0.2 eV (0.68 on average) were 29% off, and 100% had the right sign. So ωB97M-V missed our pass mark (tenfold, with differences under 50% off and 85% right in sign). No transition metal's rate was checked, nor the slowing at low pressure.", "searched": {"starts_of_the_molecule": 32, "channels_ranked_by_the_learned_potential": 9, "saddles_sought": 1, "saddles_that_it_found": 1}, "channels": [{"reaction": "CH3CH2CH2N(CH3)CH3 → CH3CH2CH2 + N(CH3)2", "how": "a covalent bond breaks", "products_less_the_molecule": {"enthalpy_at_298_K_kJ_per_mol": {"ωB97M-V": 325.6, "PBE0-D3(BJ)": 310.3, "r²SCAN-D4": 285.2, "ωB97M(2)": 334.4, "CCSD(T)": 328.6, "ωB97M-V in PySCF": 326.0}, "agreement": "They agree on its sign, and span 49 kJ/mol, or 15% of ωB97M-V's.", "the_same_in_plane_waves": {"rev-vdW-DF2": 316.4, "r²SCAN+rVV10": 288.0, "optB88-vdW": 308.6, "RPBE": 261.0}, "PBE0-D3(BJ)_entropy_at_298_K_and_1_bar_J_per_mol_K": 206}, "ceiling_on_the_forward_rate_at_300_°C": {"log10_per_s_in_100_Pa_of_N2": {"ωB97M-V": -9.0, "PBE0-D3(BJ)": -7.6, "r²SCAN-D4": -5.3, "ωB97M(2)": -9.8, "CCSD(T)": -9.3}, "in_ωB97M-V": {"at_high_pressure": {"log10_per_s": -9.0, "Arrhenius_energy_kJ_per_mol": 325, "log10_of_the_prefactor_per_s": 20.6}, "log10_of_the_share_of_10_Pa_of_this_reactant_that_this_step_alone_would_split_at_equilibrium": -7.4}}}, {"reaction": "CH3CH2CH2N(CH3)CH3 → CH3N(CH2)CH3 + C2H5", "how": "a covalent bond breaks", "products_less_the_molecule": {"enthalpy_at_298_K_kJ_per_mol": {"ωB97M-V": 331.0, "PBE0-D3(BJ)": 317.4, "r²SCAN-D4": 295.5, "ωB97M(2)": 338.6, "CCSD(T)": 334.7, "ωB97M-V in PySCF": 332.1}, "agreement": "They agree on its sign, and span 43 kJ/mol, or 13% of ωB97M-V's.", "the_same_in_plane_waves": {"rev-vdW-DF2": 314.1, "r²SCAN+rVV10": 297.6, "optB88-vdW": 308.6, "RPBE": 271.7}, "PBE0-D3(BJ)_entropy_at_298_K_and_1_bar_J_per_mol_K": 200}, "ceiling_on_the_forward_rate_at_300_°C": {"log10_per_s_in_100_Pa_of_N2": {"ωB97M-V": -9.6, "PBE0-D3(BJ)": -8.3, "r²SCAN-D4": -6.3, "ωB97M(2)": -10.3, "CCSD(T)": -9.9}, "in_ωB97M-V": {"at_high_pressure": {"log10_per_s": -9.6, "Arrhenius_energy_kJ_per_mol": 333, "log10_of_the_prefactor_per_s": 20.8}, "log10_of_the_share_of_10_Pa_of_this_reactant_that_this_step_alone_would_split_at_equilibrium": -7.7}}}, {"reaction": "CH3CH2CH2N(CH3)CH3 → HN(CH3)2 + CH3CHCH2", "how": "H moves from C to N through a ring of 4 atoms, and the bond between that N and C breaks", "products_less_the_molecule": {"enthalpy_at_298_K_kJ_per_mol": {"ωB97M-V": 75.9, "PBE0-D3(BJ)": 84.7, "r²SCAN-D4": 77.2, "ωB97M(2)": 78.9, "CCSD(T)": 74.8, "ωB97M-V in PySCF": 76.8}, "agreement": "They agree on its sign, and span 10 kJ/mol, or 13% of ωB97M-V's.", "the_same_in_plane_waves": {"rev-vdW-DF2": 75.1, "r²SCAN+rVV10": 80.7, "optB88-vdW": 72.2, "RPBE": 34.9}, "PBE0-D3(BJ)_entropy_at_298_K_and_1_bar_J_per_mol_K": 176}, "saddle": {"notes": "It's the lowest of 16 tries with the learned potential, refined in PBE0-D3(BJ). Only the potential's own saddle, which lies close by, was followed downhill to both sides.", "over_the_molecule": {"enthalpy_at_298_K_kJ_per_mol": {"ωB97M-V": 280.6, "PBE0-D3(BJ)": 274.2, "r²SCAN-D4": 270.3, "ωB97M(2)": 282.3, "CCSD(T)": 281.1, "ωB97M-V in PySCF": 281.4}, "agreement": "They agree on its sign, and span 12 kJ/mol, or 4% of ωB97M-V's.", "the_same_in_plane_waves": {"rev-vdW-DF2": 257.6, "r²SCAN+rVV10": 270.3, "optB88-vdW": 262.4, "RPBE": 255.4}, "PBE0-D3(BJ)_entropy_at_298_K_and_1_bar_J_per_mol_K": 7}, "in_PBE0-D3(BJ)": {"imaginary_wavenumber_cm⁻¹": 879, "breaking": [{"bond": "C–H", "length_Å": 1.768, "PBE0_order": 0.27}, {"bond": "C–N", "length_Å": 1.568, "PBE0_order": 0.82}], "forming": [{"bond": "N–H", "length_Å": 1.13, "PBE0_order": 0.56}], "atoms_Å": "C 0.000 0.000 0.000; H -0.325 -0.790 0.698; H -0.912 0.405 -0.454; H 0.409 0.805 0.616; C 1.007 -0.443 -1.038; H 1.926 -0.811 -0.578; H 1.082 0.269 -2.654; C 0.513 -1.359 -2.098; H -0.528 -1.691 -2.028; H 1.147 -2.222 -2.313; N 0.597 -0.453 -3.375; C 1.461 -0.950 -4.440; H 1.039 -1.850 -4.891; H 1.580 -0.187 -5.209; H 2.436 -1.184 -4.011; C -0.698 0.032 -3.843; H -1.222 0.473 -2.996; H -1.291 -0.789 -4.249; H -0.557 0.789 -4.613"}}, "forward_rate_at_300_°C": {"log10_per_s_in_100_Pa_of_N2": {"ωB97M-V": -12.2, "PBE0-D3(BJ)": -11.6, "r²SCAN-D4": -11.2, "ωB97M(2)": -12.3, "CCSD(T)": -12.2}, "in_ωB97M-V": {"at_high_pressure": {"log10_per_s": -12.2, "Arrhenius_energy_kJ_per_mol": 284, "log10_of_the_prefactor_per_s": 13.8}, "log10_of_the_share_of_10_Pa_of_this_reactant_that_this_step_alone_would_split_at_equilibrium": 0.0}}}], "these_channels_together": {"conditions": "10 Pa of the vapour in 100 Pa of N2. In ωB97M-V at 300 °C the fastest is CH3CH2CH2N(CH3)CH3 → CH3CH2CH2 + N(CH3)2, which has only a ceiling. It's for single molecules, with no oligomer counted.", "fastest_of_them_at_300_°C": "the same in every method", "log10_of_the_ceiling_on_the_forward_rate_per_s": {"100 °C": {"ωB97M-V": -24.8, "PBE0-D3(BJ)": -22.7, "r²SCAN-D4": -19.2, "ωB97M(2)": -25.8, "CCSD(T)": -25.2}, "200 °C": {"ωB97M-V": -15.2, "PBE0-D3(BJ)": -13.5, "r²SCAN-D4": -10.8, "ωB97M(2)": -16.1, "CCSD(T)": -15.5}, "300 °C": {"ωB97M-V": -8.9, "PBE0-D3(BJ)": -7.5, "r²SCAN-D4": -5.3, "ωB97M(2)": -9.7, "CCSD(T)": -9.2}, "400 °C": {"ωB97M-V": -4.5, "PBE0-D3(BJ)": -3.3, "r²SCAN-D4": -1.4, "ωB97M(2)": -5.1, "CCSD(T)": -4.7}}, "spread_across_methods_in_powers_of_ten": {"100 °C": 6.6, "200 °C": 5.4, "300 °C": 4.4, "400 °C": 3.7}, "°C_at_which_the_ceiling_on_the_forward_rate_reaches_0.01_per_s": {"ωB97M-V": 475, "PBE0-D3(BJ)": 440, "r²SCAN-D4": 380, "ωB97M(2)": 490, "CCSD(T)": 480}, "°C_at_which_CH3CH2CH2N(CH3)CH3 → CH3CH2CH2 + N(CH3)2_alone_would_split_1%_of_10_Pa_of_its_reactant_at_equilibrium": {"ωB97M-V": 630, "PBE0-D3(BJ)": 585, "r²SCAN-D4": 515, "ωB97M(2)": 655, "CCSD(T)": 640}}, "species": [{"species": "CH3CH2CH2N(CH3)CH3", "spin_in_ωB97M-V": "singlet", "in_PBE0-D3(BJ)": {"bond_lengths_Å": {"C–H": [1.09, 1.11], "C–C": [1.52], "C–N": [1.44, 1.45]}, "dipole_moment_D": 0.48, "highest_filled_level_eV": -6.15, "orbital_gap_eV": 5.99, "zero_point_energy_kJ_per_mol": 466.0, "entropy_at_298_K_J_per_mol_K": 360, "atoms_Å": "C 0.000 0.000 0.000; H -0.533 0.689 -0.656; H 1.061 0.255 -0.057; H -0.331 0.173 1.026; C -0.234 -1.440 -0.419; H -1.293 -1.694 -0.316; H 0.297 -2.119 0.254; C 0.239 -1.738 -1.832; H 0.066 -2.808 -2.059; H 1.322 -1.581 -1.878; N -0.358 -0.893 -2.847; C 0.307 -1.063 -4.116; H 0.214 -2.090 -4.514; H -0.116 -0.377 -4.852; H 1.370 -0.837 -4.011; C -1.778 -1.111 -2.980; H -2.294 -0.877 -2.049; H -2.024 -2.153 -3.257; H -2.177 -0.453 -3.754"}}, {"species": "CH3CH2CH2", "spin_in_ωB97M-V": "doublet", "in_PBE0-D3(BJ)": {"bond_lengths_Å": {"C–H": [1.08, 1.09, 1.1], "C–C": [1.48, 1.52]}, "atoms_Å": "C 0.000 0.000 0.000; H 0.194 -0.409 -0.983; H 0.255 1.038 0.176; C -0.728 -0.785 1.022; H -0.361 -1.819 1.025; H -1.789 -0.871 0.739; C -0.634 -0.197 2.421; H 0.404 -0.155 2.758; H -1.030 0.821 2.442; H -1.198 -0.789 3.143"}}, {"species": "N(CH3)2", "spin_in_ωB97M-V": "doublet", "in_PBE0-D3(BJ)": {"bond_lengths_Å": {"C–H": [1.09, 1.1], "C–N": [1.43]}, "atoms_Å": "C 0.000 0.000 0.000; H 0.303 0.885 -0.580; H 0.842 -0.690 0.051; H -0.813 -0.475 -0.570; N -0.434 0.366 1.310; C -1.540 1.269 1.267; H -2.394 0.826 0.733; H -1.858 1.538 2.274; H -1.280 2.189 0.720"}}, {"species": "C2H5", "spin_in_ωB97M-V": "doublet", "in_PBE0-D3(BJ)": {"bond_lengths_Å": {"C–H": [1.08, 1.09, 1.1], "C–C": [1.48]}, "atoms_Å": "C 0.000 0.000 0.000; H -0.534 0.409 0.847; H -0.582 -0.301 -0.861; C 1.445 -0.302 0.085; H 1.968 0.394 0.744; H 1.925 -0.270 -0.895; H 1.629 -1.309 0.488"}}, {"species": "CH3N(CH2)CH3", "spin_in_ωB97M-V": "doublet", "in_PBE0-D3(BJ)": {"bond_lengths_Å": {"C–H": [1.08, 1.09, 1.1], "C–N": [1.37, 1.44]}, "atoms_Å": "C 0.000 0.000 0.000; H 0.278 0.872 -0.575; H 0.413 -0.136 0.989; N -0.320 -1.135 -0.704; C -0.964 -0.959 -1.979; H -2.025 -0.686 -1.873; H -0.462 -0.167 -2.537; H -0.900 -1.882 -2.557; C -0.788 -2.267 0.051; H -0.162 -2.404 0.933; H -0.727 -3.170 -0.558; H -1.830 -2.141 0.384"}}, {"species": "CH3CHCH2", "spin_in_ωB97M-V": "singlet", "in_PBE0-D3(BJ)": {"bond_lengths_Å": {"C–H": [1.08, 1.09], "C–C": [1.32, 1.49]}, "atoms_Å": "C 0.000 0.000 0.000; H 0.525 0.502 0.806; H -0.525 0.626 -0.711; C 0.003 -1.321 -0.107; H -0.538 -1.779 -0.932; C 0.697 -2.253 0.824; H 1.432 -2.864 0.292; H 1.212 -1.713 1.619; H -0.012 -2.948 1.284"}}, {"species": "HN(CH3)2", "spin_in_ωB97M-V": "singlet", "in_PBE0-D3(BJ)": {"bond_lengths_Å": {"C–H": [1.09, 1.1], "C–N": [1.45], "N–H": [1.01]}, "atoms_Å": "C 0.000 0.000 0.000; H -0.868 -0.658 0.091; H -0.229 0.743 -0.765; H 0.844 -0.614 -0.354; N 0.241 0.653 1.266; H 0.952 1.363 1.157; C 0.626 -0.271 2.308; H 1.496 -0.897 2.051; H -0.209 -0.944 2.522; H 0.853 0.274 3.225"}}], "relaxed_again_in_plane_waves": {"method": "From the same search, relaxed in rev-vdW-DF2 with the spin held, and with vibrations by finite differences. Its entropy is harmonic, at 1 bar, with softer modes raised to 50 cm⁻¹.", "species": [{"species": "CH3CH2CH2N(CH3)CH3", "in_rev-vdW-DF2": {"spin": "singlet", "entropy_at_298_K_J_per_mol_K": 360, "wavenumbers_cm⁻¹_(imaginary_as_negative)": "64 129 193 238 256 303 338 381 424 510 731 821 870 897 984 1033 1063 1067 1079 1090 1144 1200 1244 1270 1272 1331 1352 1368 1389 1416 1427 1432 1440 1443 1449 1450 1457 1461 2774 2795 2808 2935 2942 2944 2966 2968 2979 3005 3014 3021 3022"}}]}, "run_times": ["search over shapes, conformers and spins, with the learned potential OrbMol-v2, 7 runs (7 to 19 atoms): 13 to 31 s each on 4 vCPUs (AMD EPYC, Intel Xeon).", "rev-vdW-DF2 relaxations and vibrations in plane waves, in our DFT code (19 atoms): 1,271 s on 8 vCPUs (AMD EPYC).", "single points in four functionals in plane waves, in our DFT code, 9 runs (7 to 19 atoms): 59 to 183 s each on 8 vCPUs (AMD EPYC).", "PBE0-D3(BJ) relaxations and vibrations, in our DFT code (19 atoms): 54 s on 8 vCPUs (AMD EPYC).", "single points in four functionals, with PBE0's charges and bond orders, in our DFT code, 2 runs (19 atoms): 59 to 89 s each on 8 vCPUs (AMD EPYC).", "survey of the ways to fall apart, with the learned potential OrbMol-v2 (19 atoms): 68 s on 4 vCPUs (AMD EPYC).", "CCSD(T) in a triple-zeta basis, and MP2 in a quadruple-zeta one, in our DFT code, 2 runs (19 atoms): 114 to 161 s each on 16 vCPUs (AMD EPYC).", "PBE0-D3(BJ) relaxations and vibrations, in our DFT code, 6 runs (7 to 12 atoms): 11 to 62 s each on 4 vCPUs (AMD EPYC).", "single points in four functionals, with PBE0's charges and bond orders, in our DFT code, 6 runs (7 to 12 atoms): 10 to 62 s each on 4 vCPUs (AMD EPYC).", "CCSD(T) in a triple-zeta basis, and MP2 in a quadruple-zeta one, in our DFT code, 5 runs (9 to 12 atoms): 7 to 90 s each on 8 vCPUs (AMD EPYC).", "CCSD(T) in a triple-zeta basis, and MP2 in a quadruple-zeta one, in our DFT code (7 atoms): 9 s on 4 vCPUs (AMD EPYC).", "search for a saddle point, with the learned potential OrbMol-v2 (19 atoms): 181 s on 4 vCPUs (AMD EPYC).", "PBE0-D3(BJ) saddle search and vibrations, in our DFT code (19 atoms): 65 s on 8 vCPUs (AMD EPYC)."]}